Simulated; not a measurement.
{"formula": "La2Hf2O7", "space_group": "Fd-3m", "property": "surface energy and band edges", "of": {"face": "(1 1 1)", "terminations": ["3 O, with O at 0.28 Å beneath it as cut", "3 O, with LaHf3 at 0.50 Å beneath it as cut"]}, "method": {"name": "r²SCAN on a slab", "program": "dft"}, "notes": ["The cut breaks 8.0 La–O (2.33 to 2.64 Å) and 6.0 Hf–O (2.09 Å) bonds per nm², for the two new faces together.", "The slab's two sides differ, so its energy and stress are their means, and any pair of numbers is in the order of the terminations.", "The slab is bare and stoichiometric. A learned potential (PET-OMat) chose its cut.", "The values leave out spin–orbit coupling.", "The remaining notes are on the crystal's structure and ground state.", "The gap in r²SCAN is typically 20 to 30% too narrow, by our tests."], "caution": "Some of these results are doubtful; see the notes after them.", "structure": {"origin_choice": 2, "cell": {"a": 10.773}, "sites": [["La", "16c", 0, 0, 0], ["Hf", "16d", 0.5, 0.5, 0.5], ["O", "8a", 0.125, 0.125, 0.125], ["O", "48f", 0.42, 0.125, 0.125]], "relaxed_in": "r²SCAN", "starting_structure": "a calculated one from the Materials Project", "slab": {"atoms": 66, "thickness_A": 18.7, "surface_cell": {"a": 7.62, "b": 7.62, "gamma": 120.0}}}, "values": {"mean_surface_energy_J_per_m2": null, "ionisation_energy_eV": null, "electron_affinity_eV": null}, "ground_state": {"method": "r²SCAN", "program": "dft", "energy_above_hull_meV_per_atom": 0, "magnetic_order": "none"}, "notes_on_the_results": {"notes": ["As cut, the slab has an electric field inside, from a polar cut or from charge that passes between its sides, and it wasn't relaxed. Another termination of this face needn't have one. Such a field tilts a slab's levels, and makes its energy depend on its thickness. So its figures are unreliable, and none is given as a value.", "The remaining notes are on the crystal's structure and ground state.", "Learned potentials relaxed some other structures of this formula and put them higher, and DFT didn't calculate them, so one may still be lower."], "on_the_method": {"known_error": "None applies, since it gives no value."}}, "run_times": {"this_property": ["The learned potential PET-OMat, first guess at the structure, which DFT may not use (22 atoms): 12 s on 4 vCPUs (Intel Xeon).", "The learned potential PET-OMat, screening and relaxations of candidate slabs, 6 runs: from 70 s (at most 128 atoms, 1 face) to 8.8 min (at most 200 atoms, 1 face) on 16 vCPUs, summing to 27 min.", "r²SCAN single point, 19 runs: from 14 s (22 atoms, 66 k-points) to 18 min (176 atoms, 24 k-points, cell with vacuum) on 16 vCPUs, summing to 65 min.", "r²SCAN single point, 4 runs (22 atoms): from 12 s (40 k-points) to 42 s (90 k-points) on 4 vCPUs (AMD EPYC), summing to 85 s.", "r²SCAN single point, 4 runs (176 atoms, cell with vacuum): from 12 min to 15 min (both of those: 30 k-points) on 32 vCPUs, summing to 53 min.", "r²SCAN relaxation in a fixed cell, 2 runs (6 k-points, cell with vacuum): 64 s (66 atoms, 6 steps) and 1.9 min (110 atoms, 7 steps) on 16 vCPUs (AMD EPYC).", "r²SCAN single point with band energies (110 atoms, 6 k-points, bands at 14 k-points, cell with vacuum): 3.2 min on 16 vCPUs (AMD EPYC).", "r²SCAN single point with band energies, 2 runs (22 atoms, bands at 1 k-point): 8 s (3×3×3 k-mesh) and 9 s (16 k-points) on 4 vCPUs (AMD EPYC).", "HSE06 single point with band energies (22 atoms, 16 k-points, bands at 1 k-point): 19 s on 16 vCPUs (Intel Xeon).", "HSE06 single point (66 atoms, 4 k-points, cell with vacuum): 2.4 h on 16 vCPUs (AMD EPYC).", "Together these used 94 vCPU-hours.", "These runs were for 8 cuts of its faces together."]}}